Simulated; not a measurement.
{"formula": "Tl2SeCl2F4", "space_group": "I4/mmm", "property": "band gap", "method": {"name": "HSE06, without phonons or spin–orbit coupling, but for the values that name the coupling", "program": "dft", "known_error": "In our tests on 150 semiconductors to which it gave 1 to 4 eV, HSE06 missed the measured gap by 0.3 eV on average, and was up to about 1 eV too narrow in ionic ones."}, "notes": ["HSE06's band edges were sought on its k-mesh, at points where the ground state's bands lie at or near their edges, and where its own levels pointed to a narrower gap. So a place that symmetry doesn't fix is usually taken from those bands, and is only rough.", "The change that spin–orbit coupling makes to the gap is from HSE06 made self-consistent with it.", "In our tests on five halides of Tl or Pb, HSE06's gap with the coupling was 0.4 to 1.0 eV narrower than the measured one.", "Coordinates of k are in the reciprocal axes of the conventional cell."], "values": {"band_gap_eV": 3.53, "gap_type": "indirect", "valence_top_at": "near k = (0, 0, 0.67)", "conduction_bottom_at": "zone-boundary point k = (0.5, 0, 0.5)", "least_direct_gap_eV": 3.61, "least_direct_gap_at": "zone-boundary point k = (0.5, 0, 0.5)", "band_gap_with_spin_orbit_eV": 3.51, "least_direct_gap_with_spin_orbit_eV": 3.59}, "structure": {"cell": {"a": 6.624, "c": 8.526}, "sites": [["Tl", "4d", 0, 0.5, 0.25], ["Se", "2a", 0, 0, 0], ["Cl", "4e", 0, 0, 0.2869], ["F", "8h", 0.206, 0.206, 0]], "relaxed_in": "r²SCAN", "starting_structure": "a calculated one from the Alexandria database"}, "ground_state": {"method": "r²SCAN", "program": "dft", "energy_above_hull_meV_per_atom": 67, "band_gap_eV": 2.83, "band_gap_with_spin_orbit_eV": 2.81, "magnetic_order": "none"}, "run_times": {"this_property": ["HSE06 single point with band energies, 2 runs (9 atoms): 10 s (3×3×3 k-mesh, bands at 1 k-point) and 22 s (75 k-points, bands at 4 k-points) on 16 vCPUs (Intel Xeon).", "HSE06+SOC single point with band energies (9 atoms, 3×3×3 k-mesh, bands at 1 k-point): 47 s on 16 vCPUs (Intel Xeon).", "Together these used 21 vCPU-minutes."]}}